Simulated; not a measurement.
{"formula": "YVFe2", "space_group": "P4/mmm", "property": "orbital make-up of the electronic states", "method": {"name": "r²SCAN, with Löwdin's projections of the states", "program": "our DFT code", "known_error": "In our tests on 61 crystals, our DFT code and VASP agreed within 0.05 eV on a centre and 1 point on a share nine times in ten, but another choice of orbitals often changes a share by 10 to 60% of itself, and typically moves a centre by 0.1 eV, or by 0.3 for an early metal's d and 0.7 for a metal's p."}, "notes": ["Our DFT code projects the states on free atoms' orbitals, made orthogonal by Löwdin's method, and our own script averages over energy, so counts and shares are approximate.", "A shell's centre is the mean energy of the middle 80% of its filled states, over all its element's atoms, and its marks are the means around their 10% and 90% points. Its count includes its share of the bonds, so a formally empty shell has one too.", "Energies are from the Fermi level, and states are counted down to −12 eV, or −17 for Y 4d and V 3d. A shell may have gaps between its marks, so its centre is a mean and needn't be a level. Weight in a distant band can pull a mark far out, and the centre too.", "Densities of states are of both spins, and are converged to about 5%, except beside narrow peaks and in dips. Those at the Fermi level are averaged over about 0.1 eV, so beside a steep edge they take in its tail.", "The rest of the states lies in shells that aren't named, such as most elements' outer s, or in no orbital, as between the atoms. Most metals' empty p shells aren't projected on, so their neighbours' counts and shares take in part of that weight.", "The d shell of Y is wide enough to take in part of the neighbours' states, so its weight in the filled states and at the Fermi level can be too high.", "The remaining notes are on the crystal's structure and ground state.", "r²SCAN puts the magnetic metals Cr, Fe and Co too low in energy beside many of their compounds, so one that has been made can seem unstable, most of all where that element is among its competing phases.", "r²SCAN can give a metal moments that are too large, or that the real one lacks, and can choose the wrong order."], "values": {"filled_shells": {"Y 4d": {"electrons_per_atom": 2.5, "centre_eV": -1.62, "lower_mark_eV": -3.8, "upper_mark_eV": -0.2}, "V 3d": {"electrons_per_atom": 3.9, "centre_eV": -2.14, "lower_mark_eV": -3.8, "upper_mark_eV": -0.6}, "Fe 3d": {"electrons_per_atom": 6.7, "centre_eV": -2.67, "lower_mark_eV": -4.0, "upper_mark_eV": -0.6}}, "states_at_the_fermi_level_per_eV_per_atom": 1.29, "mean_states_per_eV_per_atom_in_ranges_from_the_fermi_level": {"−1.5 to 0 eV": 0.97, "−0.3 to 0 eV": 1.4, "0 to 0.3 eV": 0.91, "0 to 1.5 eV": 1.11}, "shares_at_the_fermi_level_percent": {"Fe 3d": 59, "Y 4d": 16, "V 3d": 12, "the rest": 13}, "states_at_the_fermi_level_per_eV_per_atom_of_its_element": {"Y 4d": 0.8, "V 3d": 0.64, "Fe 3d": 1.53}}, "structure": {"cell": {"a": 3.103, "c": 6.812}, "sites": [["Y", "1a", 0, 0, 0], ["V", "1b", 0, 0, 0.5], ["Fe", "2h", 0.5, 0.5, 0.3106]], "relaxed_in": "r²SCAN", "starting_structure": "a guess, made by putting other elements into a known structure and scaling its cell"}, "ground_state": {"method": "r²SCAN", "program": "our DFT code", "energy_above_hull_meV_per_atom": 265, "magnetic_order": "ferrimagnetic"}, "notes_on_the_results": {"notes": ["Within 1.5 eV of the Fermi level the density of states, per eV and atom and averaged over about 0.1 eV, is highest (1.51) at −0.10 eV. It stays above half of that from −1.18 to +0.28 eV. Within 1.5 eV of the Fermi level it is lowest (0.67) at +0.40 eV."]}, "run_times": {"this_property": ["Our DFT code, r²SCAN single point with density of states (4 atoms, 605 k-points, 4,410-point k-mesh for the density of states, spin-polarised): 45 s on 4 vCPUs (Intel Xeon)."]}}